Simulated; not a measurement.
{"formula": "Cs2TeS3", "space_group": "P2_1/c", "property": "refractive index and optical absorption", "method": {"name": "r²SCAN+rVV10 by independent particles, moved to HSE06's gap, without excitons, local fields, phonons or spin–orbit coupling", "program": "dft", "known_error": "In our tests on 54 crystals with direct gaps over 1.2 eV, it missed the refractive index measured below the gap by 3% on average, while Abbe numbers were about a quarter too high, and absorption near the edge was often only half the measured."}, "notes": ["Local fields, which are strong in a molecule or a molecular ion, would lower the index most along its bonds, and can halve the birefringence. If p, d or f levels of Te form a band edge, spin–orbit coupling mixes them, which can brighten a weak or forbidden transition, though not one that parity forbids.", "The onsets share the error of HSE06's gap. In our tests on 150 semiconductors to which it gave 1 to 4 eV, HSE06 missed the measured gap by 0.3 eV on average, and was up to about 1 eV too narrow in ionic ones.", "The remaining notes are on the crystal's structure and ground state.", "The gap in r²SCAN+rVV10 is typically 20 to 30% too narrow, by our tests."], "structure": {"cell": {"a": 9.943, "b": 12.606, "c": 16.916, "beta": 124.8}, "sites": [["Cs", "4e", 0.1132, 0.1463, 0.0907], ["Cs", "4e", 0.1783, 0.1338, 0.8546], ["Cs", "4e", 0.1952, 0.587, 0.128], ["Cs", "4e", 0.3786, 0.7255, 0.417], ["Te", "4e", 0.2128, 0.03, 0.3873], ["Te", "4e", 0.4594, 0.6137, 0.7041], ["S", "4e", -0.0014, 0.6173, 0.2507], ["S", "4e", 0.073, 0.6172, 0.8933], ["S", "4e", 0.2012, 0.6379, 0.6758], ["S", "4e", 0.2552, 0.1391, 0.5128], ["S", "4e", 0.408, 0.5108, 0.5733], ["S", "4e", 0.4606, 0.2228, 0.3232]], "relaxed_in": "r²SCAN+rVV10", "starting_structure": "a calculated one from the Materials Project"}, "values": {"refractive_index_at_long_wavelengths": 2.04, "electronic_permittivity": 4.16, "refractive_index_at_589_nm": 2.14, "refractive_index_at_589_nm_by_polarisation": {"nearly perpendicular to the bc plane": 2.07, "at 4° from c": 2.15, "along b": 2.2}, "birefringence_at_long_wavelengths": 0.097, "birefringence_at_589_nm": 0.122, "abbe_number": 13, "onset_of_direct_absorption_at_1_per_μm_eV": 3.48, "onset_above_band_gap_eV": 0.11, "onset_of_direct_absorption_at_10_per_μm_eV": 3.7, "direct_absorption_at_589_nm_per_μm": 0, "efficiency_of_an_ideal_solar_cell_0.5_μm_thick_by_direct_absorption_percent": 1.4}, "ground_state": {"method": "r²SCAN+rVV10", "program": "dft", "energy_above_hull_meV_per_atom": 0, "magnetic_order": "none"}, "notes_on_the_results": {"notes": ["Every transition is moved up by 0.66 eV, which makes the least direct gap 3.39 eV, as in HSE06. The band gap in HSE06 is 3.37 eV, and without phonons nothing is absorbed between the two.", "The transition across r²SCAN+rVV10's least direct gap, at Γ, is weak: its Kane energy 2|p|²/m is 0.04 eV, as a mean over polarisations. The first transition at that point whose mean Kane energy is 1 eV or more lies 0.52 eV higher.", "The polarisations' onsets lie close together: their spread, from where one reaches 1 per μm to where all do, is 0.04 eV.", "Up to 10 eV, the mean ε₂, smoothed by 0.1 eV, has peaks of 5.0 at 4.3 eV and 7.4 at 7.4 eV."]}, "run_times": {"this_property": ["HSE06 single point with band energies (48 atoms, 2 k-points, bands at 7 k-points): 65 s on 32 vCPUs (AMD EPYC).", "r²SCAN+rVV10 single point with independent-particle optics (48 atoms, 12 k-points, 501 bands, k·p interpolation between the k-points): 1.8 min on 16 vCPUs (AMD EPYC).", "r²SCAN+rVV10 single point with independent-particle optics (48 atoms, 12 k-points, 1 k-point for the optics, 116 empty bands): 78 s on 16 vCPUs (AMD EPYC).", "Together these used 84 vCPU-minutes."]}}